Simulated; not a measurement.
{"formula": "CaLa7Mn8O24", "space_group": "Pm", "property": "magnetic ground state among collinear orders", "method": {"name": "r²SCAN+U (U = 1.7 eV on Mn)", "program": "dft", "known_error": "On oxides and halides with a U in our tests, it told rightly whether a magnet has a net moment or is an antiferromagnet in 158 of 184, missed measured ordered moments by 0.3 μB on average, and gave an order to 10 of 11 that really have none. Its competing phases and elements may have used any of our builds. Put on one zero, their energies agreed within 0.13 meV per atom in nine of ten, but about one magnetic run in fifty ended in another state."}, "notes": ["The moments are spins alone, and a site's is that within a sphere whose radius is about 0.4 of its atom's shortest bond.", "A label such as Mn1 counts that element's sites, in the structure's order.", "The polarisation is averaged over about 0.1 eV."], "caution": "Some of these results are doubtful; see the notes after them.", "structure": {"cell": {"a": 7.8, "b": 7.803, "c": 7.823, "beta": 89.96}, "sites": [["Ca", "1a", -0.0044, 0, 0.0013], ["La", "1a", -0.003, 0, 0.5142], ["La", "1a", 0.4913, 0, 0.51], ["La", "1a", 0.5005, 0, 0.0139], ["La", "1b", 0.4667, 0.5, 0.0324], ["La", "1b", 0.4733, 0.5, 0.5376], ["La", "1b", 0.9687, 0.5, 0.5361], ["La", "1b", 0.9731, 0.5, 0.0407], ["Mn", "2c", 0.2305, 0.2476, 0.2717], ["Mn", "2c", 0.2319, 0.2482, 0.7754], ["Mn", "2c", 0.7339, 0.2484, 0.2727], ["Mn", "2c", 0.7353, 0.2484, 0.7763], ["O", "1a", 0.1883, 0, 0.2425], ["O", "1a", 0.2619, 0, 0.8114], ["O", "1a", 0.6954, 0, 0.7418], ["O", "1a", 0.7561, 0, 0.3209], ["O", "1b", 0.2078, 0.5, 0.7361], ["O", "1b", 0.2716, 0.5, 0.303], ["O", "1b", 0.7031, 0.5, 0.2333], ["O", "1b", 0.7692, 0.5, 0.8062], ["O", "2c", 0.2087, 0.2896, 0.0259], ["O", "2c", 0.2586, 0.2137, 0.5212], ["O", "2c", 0.4832, 0.2831, 0.8008], ["O", "2c", 0.4831, 0.2134, 0.247], ["O", "2c", 0.706, 0.2882, 0.5244], ["O", "2c", 0.7625, 0.2097, 0.0248], ["O", "2c", 0.9815, 0.2894, 0.3032], ["O", "2c", 0.9837, 0.2178, 0.7441]], "relaxed_in": "r²SCAN+U (U = 1.7 eV on Mn)", "starting_structure": "a guess, made by putting other elements into another crystal's structure, and relaxing or resizing it with learned potentials"}, "values": {"magnetic_order": "ferromagnetic", "kind_of_order_is_decided_in_this_method": false, "net_moment_μB_per_formula_unit": 31.0, "magnetisation_T": 0.76, "site_moments_μB": {"Mn1": 3.38, "Mn2": 3.43, "Mn3": 3.41, "Mn4": 3.41}, "spin_polarisation_at_fermi_level_percent": 100, "whole_band_gap_of_the_insulating_spin_eV": 4.05, "list_of_orders": [{"order": "parallel spins", "energy_meV_per_magnetic_atom": 0}, {"order": "spins opposed in none of the Mn1–Mn3 pairs at 3.87 Å, none of the Mn2–Mn4 pairs at 3.87 Å, none of the Mn1–Mn1 pairs at 3.87 Å, none of the Mn2–Mn4 pairs at 3.92 Å, none of the Mn3–Mn3 pairs at 3.93 Å and all of the Mn3–Mn4 pairs at 3.94 Å", "energy_meV_per_magnetic_atom": 49}, {"order": "spins opposed in none of the Mn1–Mn3 pairs at 3.87 Å, none of the Mn2–Mn4 pairs at 3.87 Å, none of the Mn1–Mn1 pairs at 3.87 Å, none of the Mn2–Mn4 pairs at 3.92 Å, all of the Mn3–Mn3 pairs at 3.93 Å and none of the Mn3–Mn4 pairs at 3.94 Å", "energy_meV_per_magnetic_atom": 50}, {"order": "spins opposed in none of the Mn1–Mn3 pairs at 3.87 Å, none of the Mn2–Mn4 pairs at 3.87 Å, all of the Mn1–Mn1 pairs at 3.87 Å, none of the Mn2–Mn4 pairs at 3.92 Å, all of the Mn3–Mn3 pairs at 3.93 Å and none of the Mn3–Mn4 pairs at 3.94 Å", "energy_meV_per_magnetic_atom": 125}, {"order": "spins opposed in all of the Mn1–Mn3 pairs at 3.87 Å, all of the Mn2–Mn4 pairs at 3.87 Å, all of the Mn1–Mn1 pairs at 3.87 Å, all of the Mn2–Mn4 pairs at 3.92 Å, all of the Mn3–Mn3 pairs at 3.93 Å and all of the Mn3–Mn4 pairs at 3.94 Å", "energy_meV_per_magnetic_atom": 431}]}, "ground_state": {"method": "r²SCAN+U", "program": "dft", "energy_above_hull_meV_per_atom": 0}, "notes_on_the_results": {"notes": ["By their coarse meshes of k-points, the list's energies can be several meV off.", "The pairs that O bridges at over 140° are Mn–O–Mn at 3.88 Å (156 to 160°) and 3.93 Å (157 to 161°).", "This is the lowest state found from 44 collinear starts. The list's distances and energies, per Mn, are from rougher runs with fewer k-points, on the structure relaxed from parallel spins. An order that turns over less often, as with two layers up and two down, or unevenly, as with one spin in four, lies closer to parallel spins, at +49 meV per Mn in the rougher runs, but isn't counted as the best other state. At least one more order whose period is longer than the shortest in its direction lies closer too, and isn't counted either. The list leaves out further states, from +52 up.", "The electrons with a U may settle in several states, and this is the lowest that a search found in this cell.", "It is a half-metal, with its gap in the minority spin.", "The crystal comes out as a metal with its U, which suits insulators: a U favours moments, and an order of charges or orbitals that would open a gap can be missed."]}}